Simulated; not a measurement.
{"formula": "C13H11NO3S", "space_group": "P-1", "property": "spin–orbit splittings at the band edges", "method": {"name": "r²SCAN with spin–orbit coupling", "program": "dft", "known_error": "In our tests on 11 semiconductors with no atom heavier than tellurium, r²SCAN's split-off energies were typically 5% under the measured ones (in Carrier and Wei, arXiv:cond-mat/0403409), while its gaps are usually too narrow, and its spin splittings have had only one test against measurement (Sakano et al., arXiv:1205.3005)."}, "notes": ["The bands, and so the gap, were made self-consistent with spin–orbit coupling, with no atom moved.", "The crystal has an inversion, which with time reversal keeps every level twofold, so no band's spins are split.", "Coordinates of k are in the reciprocal axes of the conventional cell.", "The remaining notes are on the crystal's structure and ground state.", "In a crystal of molecules, the gap in r²SCAN+rVV10 was typically 35 to 45% narrower than by G₀W₀ in our tests."], "structure": {"cell": {"a": 7.625, "b": 8.898, "c": 9.178, "alpha": 67.5, "beta": 81.16, "gamma": 82.25}, "sites": [["C", "2i", 0.0096, 0.2524, 0.3873], ["C", "2i", 0.0122, 0.321, 0.2216], ["C", "2i", 0.1465, 0.2762, 0.1226], ["C", "2i", 0.1526, 0.136, 0.4461], ["C", "2i", 0.2106, 0.7716, 0.0483], ["C", "2i", 0.2743, 0.3796, 0.6719], ["C", "2i", 0.2862, 0.1613, 0.1837], ["C", "2i", 0.2882, 0.0915, 0.3458], ["C", "2i", 0.2992, 0.5451, 0.624], ["C", "2i", 0.39, 0.2617, 0.7657], ["C", "2i", 0.4407, 0.591, 0.6726], ["C", "2i", 0.4425, 0.5261, 0.2324], ["C", "2i", 0.4665, 0.6916, 0.187], ["H", "2i", 0.0959, 0.5912, 0.8285], ["H", "2i", 0.1421, 0.3302, -0.0048], ["H", "2i", 0.1232, 0.7008, 0.1511], ["H", "2i", 0.1399, 0.8859, 0.981], ["H", "2i", 0.1625, 0.345, 0.6352], ["H", "2i", 0.2569, 0.7027, 0.9712], ["H", "2i", 0.3332, 0.4873, 0.1966], ["H", "2i", 0.3901, 0.125, 0.1064], ["H", "2i", 0.3721, 0.1328, 0.8039], ["H", "2i", 0.3932, 0.0015, 0.3982], ["H", "2i", 0.4599, 0.7192, 0.6364], ["O", "2i", 0.0414, 0.0873, 0.7059], ["O", "2i", 0.2944, 0.9607, 0.6603], ["O", "2i", 0.3585, 0.8146, 0.0981], ["N", "2i", 0.1638, 0.0561, 0.614], ["S", "2i", 0.164, 0.6935, 0.4876]], "relaxed_in": "r²SCAN+rVV10", "starting_structure": "a measured one from the Crystallography Open Database"}, "values": {"r²SCAN_gap_without_the_coupling_eV": 2.03, "r²SCAN_gap_with_the_coupling_eV": 2.03, "valence_top_at": "zone-boundary point k = (0, 0, 0.5)", "conduction_bottom_at": "zone-boundary point k = (0.5, 0, 0)", "valence_spin_splitting_meV": 0, "valence_spin_splitting_coefficient_α_eV_Å": 0, "conduction_spin_splitting_meV": 0, "conduction_spin_splitting_coefficient_α_eV_Å": 0}, "ground_state": {"method": "r²SCAN+rVV10", "program": "dft", "energy_above_hull_meV_per_atom": 337, "magnetic_order": "none"}, "notes_on_the_results": {"notes": ["Without the coupling, neither edge is a threefold level that lies clear of the other bands, so no split-off energy is given.", "The remaining notes are on the crystal's structure and ground state.", "Its volume ends 8% smaller than in the measured structure from which it began. The calculation leaves out thermal and zero-point expansion."]}, "run_times": {"this_property": ["r²SCAN single point, 2 runs (58 atoms): 7 s (3×3×3 k-mesh) and 25 s (72 k-points) on 16 vCPUs (Intel Xeon).", "r²SCAN single point with band energies, 2 runs (58 atoms, 3×3×3 k-mesh): 21 s (bands at 78 k-points) and 40 s (bands at 66 k-points) on 16 vCPUs (Intel Xeon).", "r²SCAN+SOC single point with band energies (58 atoms, 3×3×3 k-mesh, with a search for the band edges over many further k-points): 35 s on 16 vCPUs (Intel Xeon).", "Together these used 34 vCPU-minutes."]}}